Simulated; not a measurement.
{"formula": "C5H5ClN2", "space_group": "P2_1/c", "property": "band gap", "method": {"name": "HSE06, without phonons or spin–orbit coupling, but for the values that name the coupling", "program": "dft", "known_error": ""}, "notes": ["HSE06's band edges were sought on its k-mesh, at points where the ground state's bands lie at or near their edges, and where its own levels pointed to a narrower gap. So a place that symmetry doesn't fix is usually taken from those bands, and is only rough.", "Coordinates of k are in the reciprocal axes of the conventional cell."], "structure": {"cell": {"a": 11.05, "b": 5.149, "c": 9.64, "beta": 89.87}, "sites": [["C", "4e", 0.1497, 0.2624, 0.2693], ["C", "4e", 0.1796, 0.5788, 0.9223], ["C", "4e", 0.2694, 0.2652, 0.2266], ["C", "4e", 0.3038, 0.5808, 0.886], ["C", "4e", 0.3485, 0.0895, 0.2888], ["H", "4e", 0.0466, 0.7098, 0.0523], ["H", "4e", 0.0846, 0.1012, 0.7266], ["H", "4e", 0.1854, 0.6257, 0.5637], ["H", "4e", 0.3015, 0.0971, 0.6502], ["H", "4e", 0.4439, 0.0867, 0.2628], ["N", "4e", 0.1056, 0.0971, 0.3637], ["N", "4e", 0.1314, 0.7469, 0.0141], ["Cl", "4e", 0.4001, 0.7066, 0.4711]], "relaxed_in": "r²SCAN+rVV10", "starting_structure": "a measured one from the Crystallography Open Database"}, "values": {"band_gap_eV": 3.88, "gap_type": "indirect", "valence_top_at": "zone-boundary point k = (0.5, 0, 0)", "conduction_bottom_at": "near k = (0.47, 0.46, 0)", "least_direct_gap_eV": 4.06, "least_direct_gap_at": "near k = (0.49, 0.39, 0.02)", "band_gap_with_spin_orbit_eV": 3.88}, "ground_state": {"method": "r²SCAN+rVV10", "program": "dft", "energy_above_hull_meV_per_atom": 277, "band_gap_eV": 3.08, "magnetic_order": "none"}, "notes_on_the_results": {"notes": ["Spin–orbit coupling doesn't change the gap in r²SCAN on this structure, and so is taken not to change HSE06's.", "The remaining notes are on the crystal's structure and ground state.", "Its volume ends 8% smaller than in the measured structure from which it began. The calculation leaves out thermal and zero-point expansion."]}, "run_times": {"this_property": ["HSE06 single point with band energies (52 atoms, 12 k-points, bands at 6 k-points): 32 s on 16 vCPUs (AMD EPYC).", "r²SCAN single point (52 atoms, 16 k-points): 8 s on 4 vCPUs (AMD EPYC).", "r²SCAN single point (52 atoms, 72 k-points): 16 s on 16 vCPUs (AMD EPYC).", "r²SCAN single point with band energies, 3 runs (52 atoms, 16 k-points): from 11 s (bands at 34 k-points) to 24 s (bands at 57 k-points) on 16 vCPUs (AMD EPYC), summing to 51 s.", "r²SCAN+SOC single point with band energies (52 atoms, 16 k-points, with a search for the band edges over many further k-points): 24 s on 16 vCPUs (AMD EPYC).", "Together these used 33 vCPU-minutes.", "Of these, the runs added for a study of the band edges with spin–orbit coupling (methods run: r²SCAN, r²SCAN+SOC) used 25 vCPU-minutes.", "A calculation may also rest on runs that weren't added for it."]}}